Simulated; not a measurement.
{"material": "amorphous Y₀.₉Ba₀.₁O₀.₈₈N₀.₃₈ on 4H-SiC", "family": "amorphous insulators on GaN and silicon carbide", "design": {"channel": "4H-SiC", "host": "Y", "guest": "Ba", "share": 0.1, "nitrogen": 0.3}, "what": "one cell of amorphous Y₀.₉Ba₀.₁O₀.₈₈N₀.₃₈", "formula": "Ba4Y38N16O37", "method": "Quenched from the melt with the learned potential PET-MAD, which also gave the vibrations, and relaxed with its cell in r²SCAN (our DFT code). The gap with vibrations is from one snapshot, so its difference from the gap at rest is noisy. A gap is at Γ. It passes over one filled level for every 20 anions, and up to as many empty ones that are spread over fewer than ten atoms. The optical permittivity is from r²SCAN in VASP.", "check_against_measurements": {"summary": "Barriers for holes were compared with 18 photoemission values from three groups, mostly of simple oxides on GaN. A change of insulator within one group's values was 0.63 eV off, against 1.03 eV for predicting no change, but among the metal oxides alone it was hardly better than predicting no change. Barriers for electrons failed the same check (1.6 eV off, no better than no change), and oxynitrides, the interface's own dipole and the other properties are unchecked.", "properties": {"barrier for holes": {"bar": "missed, with an error in a change of 0.63 eV, where 0.5 was allowed and predicting no change gives 1.03", "least_change_taken_as_resolved": "0.65 eV"}}, "failed": {"barrier for electrons": "an error in a change of 1.63 eV, against a bar of 0.50 and 1.60 for predicting no change"}}, "known_limit": "Against 12 measured cases on GaN and SiC, ten of this method's conduction edges were within about 0.8 eV, as often high as low. MgO's was about 3 eV too low, and that of an oxide of Al and Ti 1.5 eV too high. So a change in the barrier for electrons between insulators was no better than predicting none.", "caveats": ["By our own rule, a cell is partly crystallised if its cations' strongest Bragg peak is over half a perfect crystal's. Glassy ones have 0.15 to 0.4 of it, and some lie between.", "The hybrid's gaps of these glasses can miss those of real films by about 2 eV either way. Silica's is 9.9 eV against a measured 8.9 (Afanas'ev and Stesmans, 2000), and MgO's barriers on GaN are 2.3 eV for holes and 0.1 for electrons, against a measured 1.2 and 2.8 (Supardan and colleagues, 2019)."], "quench_ps": 13.8, "partly_crystallised": false, "density_g_cm3": 5.016, "optical_permittivity_zz": 4.72, "gap_ev": {"r2scan": 2.323, "hse06": 2.982, "dielectric_dependent_pbe0": 3.431, "dielectric_dependent_pbe0_with_vibrations": 3.05}, "cations": {"Ba": {"anions_around": 6.25, "median_bond_angstrom": 2.801}, "Y": {"anions_around": 5.658, "median_bond_angstrom": 2.296}}, "largest_force_left_ev_angstrom": 0.049, "structure_from_learned_potential": {"lattice_angstrom": [[11.715, 0.0, 0.0], [0.0, 11.715, 0.0], [0.0, 0.0, 11.715]], "sites_fractional": [["Y", 0.0103, 0.3399, 0.5742], ["Y", 0.0399, 0.0987, 0.2417], ["O", 0.9625, 0.071, 0.8883], ["Ba", 0.5491, 0.749, 0.6114], ["O", 0.6504, 0.1163, 0.3629], ["N", 0.4317, 0.3336, 0.1497], ["O", 0.5192, 0.942, 0.2468], ["Y", 0.7983, 0.4799, 0.0414], ["O", 0.6896, 0.3882, 0.1533], ["Y", 0.3133, 0.1591, 0.9626], ["N", 0.1047, 0.2549, 0.4006], ["Y", 0.7272, 0.9708, 0.2704], ["Y", 0.1854, 0.6932, 0.1934], ["Y", 0.0955, 0.594, 0.4501], ["O", 0.4452, 0.041, 0.8504], ["N", 0.391, 0.13, 0.3764], ["O", 0.6671, 0.1038, 0.1229], ["N", 0.6039, 0.3685, 0.6707], ["O", 0.2431, 0.846, 0.0677], ["Y", 0.0535, 0.0788, 0.7163], ["Ba", 0.8186, 0.2713, 0.2971], ["O", 0.5211, 0.664, 0.8144], ["Y", 0.2136, 0.6458, 0.6923], ["O", 0.664, 0.4452, 0.9149], ["Y", 0.5246, 0.1863, 0.753], ["O", 0.7501, 0.7582, 0.7404], ["Y", 0.2296, 0.133, 0.4806], ["O", 0.0269, 0.6597, 0.0976], ["N", 0.3027, 0.539, 0.8404], ["Y", 0.8219, 0.0923, 0.0143], ["Ba", 0.0311, 0.5987, 0.898], ["Y", 0.1053, 0.9478, 0.9819], ["Y", 0.4787, 0.277, 0.5068], ["Y", 0.5624, 0.9973, 0.9918], ["N", 0.8921, 0.0067, 0.6445], ["O", 0.3598, 0.6243, 0.0944], ["O", 0.4231, 0.0804, 0.088], ["Y", 0.6636, 0.7345, 0.9067], ["O", 0.9095, 0.3961, 0.9272], ["O", 0.1974, 0.0502, 0.851], ["Y", 0.3052, 0.9771, 0.2033], ["Y", 0.3656, 0.7202, 0.9278], ["Y", 0.0301, 0.254, 0.9395], ["Y", 0.5117, 0.162, 0.2367], ["N", 0.2024, 0.5336, 0.302], ["O", 0.7392, 0.9132, 0.9521], ["N", 0.3989, 0.4103, 0.4043], ["Y", 0.7204, 0.7048, 0.3638], ["O", 0.1426, 0.4702, 0.6165], ["N", 0.2711, 0.6759, 0.5252], ["O", 0.4034, 0.9019, 0.5615], ["O", 0.5877, 0.106, 0.5915], ["O", 0.8628, 0.4556, 0.6795], ["Y", 0.5207, 0.9937, 0.4478], ["Y", 0.4891, 0.7614, 0.1949], ["Y", 0.8671, 0.6356, 0.6459], ["N", 0.8322, 0.5899, 0.4703], ["N", 0.6841, 0.1816, 0.8866], ["O", 0.0966, 0.7535, 0.3598], ["O", 0.8828, 0.0556, 0.3476], ["O", 0.1787, 0.0882, 0.0993], ["Y", 0.8939, 0.7886, 0.0813], ["Y", 0.3186, 0.9734, 0.7206], ["Y", 0.5441, 0.4446, 0.2692], ["Y", 0.2395, 0.3471, 0.7405], ["Y", 0.3653, 0.5938, 0.392], ["O", 0.9837, 0.8198, 0.9039], ["N", 0.6947, 0.8794, 0.4443], ["O", 0.8043, 0.65, 0.9847], ["O", 0.8355, 0.2713, 0.5264], ["N", 0.3424, 0.2102, 0.6439], ["N", 0.436, 0.3162, 0.8902], ["O", 0.7519, 0.7912, 0.2032], ["O", 0.1717, 0.9972, 0.3379], ["Y", 0.3293, 0.4407, 0.016], ["Y", 0.766, 0.0933, 0.5298], ["Ba", 0.9549, 0.8825, 0.4713], ["Y", 0.7702, 0.335, 0.7945], ["N", 0.0616, 0.2635, 0.738], ["O", 0.9536, 0.9635, 0.1172], ["O", 0.9369, 0.211, 0.1076], ["O", 0.1711, 0.984, 0.5918], ["N", 0.5496, 0.6332, 0.3222], ["O", 0.1984, 0.3186, 0.9569], ["Y", 0.243, 0.8482, 0.4563], ["Y", 0.5837, 0.2955, 0.0137], ["O", 0.036, 0.6957, 0.6381], ["Y", 0.7291, 0.4239, 0.5326], ["Y", 0.8545, 0.9081, 0.7976], ["Y", 0.5044, 0.473, 0.7983], ["Y", 0.2562, 0.3505, 0.3028], ["O", 0.6328, 0.3482, 0.3956], ["O", 0.2782, 0.8032, 0.7869], ["O", 0.5202, 0.8108, 0.0084], ["O", 0.3313, 0.7946, 0.2938]]}, "structure_after_r2scan": {"lattice_angstrom": [[11.527, 0.076, -0.205], [0.076, 11.767, -0.476], [-0.205, -0.476, 11.6]], "sites_fractional": [["Y", 0.0148, 0.3443, 0.5809], ["Y", 0.0374, 0.0948, 0.2454], ["O", 0.9628, 0.0712, 0.8907], ["Ba", 0.5368, 0.7339, 0.5881], ["O", 0.6499, 0.1044, 0.3651], ["N", 0.4367, 0.3278, 0.1528], ["O", 0.529, 0.9357, 0.2248], ["Y", 0.8018, 0.5131, 0.0553], ["O", 0.7012, 0.4108, 0.1624], ["Y", 0.3181, 0.1661, 0.9778], ["N", 0.1054, 0.2553, 0.4067], ["Y", 0.7314, 0.9605, 0.2642], ["Y", 0.1739, 0.6896, 0.1851], ["Y", 0.0808, 0.5927, 0.4348], ["O", 0.4535, 0.0419, 0.8584], ["N", 0.3873, 0.1197, 0.372], ["O", 0.6626, 0.1123, 0.1212], ["N", 0.6066, 0.3686, 0.6733], ["O", 0.2316, 0.8349, 0.0652], ["Y", 0.0527, 0.0856, 0.7215], ["Ba", 0.8302, 0.2838, 0.2999], ["O", 0.5094, 0.6576, 0.7919], ["Y", 0.2162, 0.6455, 0.6848], ["O", 0.6594, 0.4556, 0.9264], ["Y", 0.5285, 0.181, 0.7595], ["O", 0.7388, 0.7684, 0.7176], ["Y", 0.2331, 0.1323, 0.4872], ["O", 0.0102, 0.6486, 0.0873], ["N", 0.2948, 0.5375, 0.8536], ["Y", 0.8153, 0.0952, 0.0126], ["Ba", 0.0283, 0.5616, 0.8748], ["Y", 0.1048, 0.9483, 0.9748], ["Y", 0.4785, 0.2833, 0.5174], ["Y", 0.5511, 0.979, 0.0134], ["N", 0.8921, 0.0114, 0.6413], ["O", 0.3644, 0.6259, 0.1062], ["O", 0.4136, 0.0747, 0.099], ["Y", 0.6579, 0.7342, 0.882], ["O", 0.9079, 0.4024, 0.9497], ["O", 0.2004, 0.0558, 0.8568], ["Y", 0.3044, 0.977, 0.2126], ["Y", 0.354, 0.7153, 0.9334], ["Y", 0.0263, 0.2553, 0.9584], ["Y", 0.5149, 0.1659, 0.2442], ["N", 0.1945, 0.5222, 0.2809], ["O", 0.7325, 0.9144, 0.9487], ["N", 0.3962, 0.4114, 0.4092], ["Y", 0.7355, 0.6957, 0.3529], ["O", 0.1407, 0.474, 0.6364], ["N", 0.2779, 0.675, 0.5202], ["O", 0.4073, 0.9053, 0.5615], ["O", 0.5913, 0.106, 0.5914], ["O", 0.8637, 0.4796, 0.695], ["Y", 0.5258, 0.989, 0.4453], ["Y", 0.4951, 0.7507, 0.1965], ["Y", 0.8751, 0.65, 0.6396], ["N", 0.8493, 0.5743, 0.4615], ["N", 0.7013, 0.1979, 0.8844], ["O", 0.093, 0.7453, 0.3511], ["O", 0.882, 0.0594, 0.3492], ["O", 0.1757, 0.0884, 0.1084], ["Y", 0.8922, 0.7888, 0.0546], ["Y", 0.3197, 0.9649, 0.7295], ["Y", 0.5498, 0.4417, 0.2803], ["Y", 0.242, 0.3485, 0.7605], ["Y", 0.358, 0.59, 0.3751], ["O", 0.9774, 0.823, 0.8837], ["N", 0.7037, 0.8731, 0.4274], ["O", 0.8056, 0.6489, 0.9433], ["O", 0.8372, 0.2794, 0.538], ["N", 0.3461, 0.2217, 0.6445], ["N", 0.4351, 0.3173, 0.8957], ["O", 0.7553, 0.7668, 0.1857], ["O", 0.165, 0.99, 0.3425], ["Y", 0.3312, 0.445, 0.0318], ["Y", 0.77, 0.1035, 0.526], ["Ba", 0.9608, 0.8905, 0.4641], ["Y", 0.775, 0.3473, 0.8003], ["N", 0.0559, 0.2726, 0.7502], ["O", 0.9503, 0.9613, 0.1128], ["O", 0.9363, 0.2092, 0.1168], ["O", 0.1736, 0.9882, 0.5957], ["N", 0.5547, 0.6326, 0.334], ["O", 0.1962, 0.3219, 0.9768], ["Y", 0.2433, 0.8458, 0.4576], ["Y", 0.5958, 0.3042, 0.0189], ["O", 0.0444, 0.7014, 0.6109], ["Y", 0.7289, 0.4279, 0.542], ["Y", 0.8446, 0.9199, 0.7873], ["Y", 0.5028, 0.4712, 0.8045], ["Y", 0.252, 0.3408, 0.3025], ["O", 0.6327, 0.3369, 0.3986], ["O", 0.2753, 0.8056, 0.7928], ["O", 0.5194, 0.7945, 0.0071], ["O", 0.3359, 0.7989, 0.2959]]}, "run_times": ["r²SCAN and HSE06 on the channel's crystal in our DFT code (8 atoms): 8 s on 16 vCPUs (Intel Xeon).", "melt, quench and vibrations of the glass with PET-MAD, 6 runs (95 atoms): 1,843 to 1,919 s each on 4 vCPUs (AMD EPYC).", "r²SCAN relaxation of the glass in our DFT code, 6 runs (95 atoms): 314 to 1,326 s each on 16 vCPUs (Intel Xeon).", "levels of the glass in our DFT code, once with HSE06 and twice with dielectric-dependent PBE0, 6 runs (95 atoms): 331 to 660 s each on 16 vCPUs (Intel Xeon).", "melt and quench of the insulator on the channel with PET-MAD, 10 runs (269 atoms): 555 to 1,448 s each on 16 vCPUs (AMD EPYC, Intel Xeon).", "r²SCAN relaxation of the stack in our DFT code, 10 runs (365 atoms): 261 to 957 s each on 16 vCPUs (Intel Xeon)."]}